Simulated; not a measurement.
{"formula": "Ca2MnO4", "space_group": "I4_1/acd", "property": "barrier to an ion's migration", "of": {"ion": "Ca", "charge": 2, "mechanism": "vacancy", "path": "the easiest that leads in all three directions"}, "method": {"name": "r²SCAN+U (U = 1.7 eV on Mn) in a supercell, on paths from nudged elastic bands in the learned potential PET-OMat", "program": "The DFT code, with UPET 0.3.1 and ASE 3.30 for the paths", "known_error": ""}, "notes": ["The barrier is the least energy, above the lowest form of one isolated vacancy, at which the hops that were found join into one network in three directions. The energy to make the vacancy, its binding to other defects, and zero-point motion are left out.", "The supercell has 112 atoms and repeats every 10.3 Å, with the crystal's lattice held. The vacancy is made by removing Ca²⁺, against a uniform background charge, so no polaron goes with it.", "The potential's own figures and the size corrections come from structures that the learned potential PET-OMat relaxed and DFT didn't. The potential was trained on PBE, and has no notion of charge.", "Each energy has its own size correction, for the strain between the defect and its periodic copies, which the potential finds in a cell of 224 atoms. By a sum over point charges, the charge's interaction with its copies makes the barrier too high by about 0.4 eV divided by the static permittivity, which wasn't calculated.", "The search follows a limited number of forms and hops, and can miss a lower path.", "Fixed settings of the search for hops, unless a run says otherwise: BFGS relaxes the defect's forms to 0.015 eV/Å or for 150 steps, whichever comes first. Each hop is first relaxed halfway along, in up to 5 of the roomiest ways past the atoms in between. Only hops that may bear on a barrier, and a few more, get a band, by one of those ways. Another way gets one only if its middle lies below that band's top, so a lower way can be missed. A band starts with 5 to 9 images between its ends, and has springs of 1 eV/Å² and the improved tangent. FIRE moves it to 0.3 eV/Å or for 25 steps, and then, with its top image climbing and looser limits for the others, to 0.04 eV/Å or for 80 steps. A band that passes a resting place is split there. A top image that hasn't settled is then moved on its own, by BFGS. A hop is given up if its ends relax to other places, if over 0.12 eV/Å is left on its top image, or if an atom jumps over 2.2 Å between images. In a larger cell BFGS relaxes each form and saddle to 0.01 eV/Å or for 110 steps, with a saddle kept from moving along its unstable mode, or along its band if none is found. It counts as lost there if its fastest atom's distance to one of its 4 nearest neighbours changes by over 0.3 Å. Any band still running 120 minutes into the search is stopped, and so is any relaxation at 180 minutes.", "Fixed settings of the denser bands in PET-OMat: up to 12 hops that still have no saddle, and may decide the easiest path or the barrier that was asked for, get such bands from two starts, and keep the lower. Those have 7 to 35 images between their ends, whatever number the run has set, and springs of 5 eV/Å². FIRE moves them whole for up to 250 steps, and only then do their top images climb, by BFGS. They are given up 220 minutes into the search, and in this potential the search's other two limits on time are 180 minutes longer than usual.", "Fixed settings of DFT's correction of a hop: it takes up to 10 quasi-Newton steps, which start from the potential's force constants and move no atom over 0.2 Å. They end once the next is predicted to change the energy by under 0.02 eV, or 0.06 after the last that is allowed, and that change is added. A saddle whose first forces reach 0.15 eV/Å (rms) is also tested by a step off it, if any step is left.", "The remaining notes are on the crystal's structure and ground state.", "In our tests on oxides, the gap in r²SCAN with a U missed measured ones by 0.5 eV on average, and was about as often too wide as too narrow.", "r²SCAN+U can choose the wrong magnetic order, or give one to a crystal that really has none."], "caution": "Some of these results are doubtful; see the notes after them.", "values": {"barrier_in_all_three_directions_eV": 4.07, "hops_calculated_in_DFT": [{"between": "two Ca sites", "length_Å": 3.59, "direction": "along c", "saddle_above_the_lowest_form_eV": 4.07}], "neighbours_of_the_moving_ion": {"at_the_limiting_saddle": "4 O at 2.04 to 2.17 Å and 4 Mn at 2.72 Å", "nearest_other_atom_there": "O at 3.34 Å", "nearest_O_there_had_they_not_moved": "1.50 to 2.16 Å", "nearest_O_when_it_is_on_its_lattice_site": "7 at 2.30 to 2.59 Å"}, "size_correction_in_the_barrier_eV": -0.16, "by_the_learned_potential_alone": {"barrier_in_all_three_directions_eV": 4.25, "energies_along_the_limiting_hop_without_size_correction_eV": [0.0, 0.44, 1.88, 3.59, 4.41, 3.37, 1.62, 0.41, 0.0], "limiting_hop_bows_by_Å": 0.0}}, "structure": {"origin_choice": 2, "cell": {"a": 5.169, "c": 24.134}, "sites": [["Ca", "16d", 0, 0.25, 0.0507], ["Mn", "8a", 0, 0.25, 0.375], ["O", "16d", 0, 0.25, 0.2945], ["O", "16f", 0.2053, 0.4553, 0.125]], "relaxed_in": "r²SCAN+U (U = 1.7 eV on Mn)", "starting_structure": "a calculated one from the Materials Project"}, "ground_state": {"method": "r²SCAN+U", "program": "dft", "energy_above_hull_meV_per_atom": 0, "magnetic_order": "antiferromagnetic"}, "notes_on_the_results": {"notes": ["The path also needs 1 other kind of hop, with a lower saddle, which this calculation left to the potential.", "The supercell's net moment is 0.0 μB with the vacancy at rest, and 0.0 at the saddle. Each was started from one pattern of spins, and other states of the spins or orbitals, which weren't searched, could shift the barrier.", "On the potential's vacancy and saddle, r²SCAN+U found forces of 0.22 eV/Å (rms). Relaxing them in r²SCAN+U moved atoms by up to 0.12 Å. That took 2 steps for the vacancy and 1 step for the saddle.", "Of 7 candidate hops, the potential has a finished band for 4. The search dropped 3 of the 7 beforehand, for lying over about 5 eV halfway or for sliding to another resting place. With no correction for the cell's size, it has the limiting hop's top at 4.41 eV. The lowest hops that this calculation left to the potential are one of 3.66 Å along ⟨110⟩, with its top at 1.56 eV; one of 3.56 Å in the bc plane, at 1.59 eV; one of 3.56 Å in the ac plane, at 1.61 eV.", "The easiest path, which crosses the crystal in the ab plane, takes 1.63 eV, by a calculation that rests partly on structures which only the potential relaxed.", "The potential's own barrier is rough, as any over 3 eV is, since a potential learns few cells that are so squeezed. To the potential this lattice is squeezed, with a mean pressure of 6.0 GPa, which can shift its own values. PET-OMat learned the oxides and fluorides of Mn with a Hubbard U. PET-OMat takes no spins as input, and learned mostly from parallel ones.", "In the supercell the potential has 1.59 eV for the saddle that limits its own easiest path, and on the same structures, with no atom moved, a second potential, MACE-MPA-0, has 1.55 eV."]}, "run_times": {"this_property": ["The learned potential PET-OMat, relaxations and nudged elastic bands for a vacancy's hops, then single points of the smaller cell in MACE-MPA-0 (111 atoms, at least 4 paths, minima and saddles relaxed again with 223 atoms): 3.9 min on 16 vCPUs (AMD EPYC).", "The learned potential PET-OMat, finite-difference Hessian to precondition DFT's steps, 2 runs (111 atoms): 69 s to 1.7 min each on 4 vCPUs (AMD EPYC).", "r²SCAN+U single point, 6 runs (111 atoms, 1 k-point, spin-polarised, charged cell): 22 to 31 s each on 16 vCPUs, summing to 2.7 min.", "Together these used 2.0 vCPU-hours."]}}